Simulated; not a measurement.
{"formula": "Ti2Ni2InSb", "space_group": "I-42d", "property": "band gap under pressure", "method": {"name": "r²SCAN, from cells of slightly less and more volume with the shape and atoms relaxed, at 0 K", "program": "dft", "known_error": "In our tests of r²SCAN on nine mostly stiff crystals without moments, the gap's dE/d ln V was on average 1.0 eV from the measured one and its dE/dP 7 meV per GPa, though a soft crystal's error per GPa can be many times that."}, "notes": ["The slopes leave out spin–orbit coupling, which can change them.", "The remaining notes are on the crystal's structure and ground state.", "In an intermetallic compound, boride, carbide or silicide of a transition metal, the gap in r²SCAN can be too wide as well as too narrow."], "caution": "Some of these results are doubtful; see the notes after them.", "structure": {"cell": {"a": 5.901, "c": 11.818}, "sites": [["Ti", "8c", 0, 0, 0.2461], ["Ni", "8d", 0.2599, 0.25, 0.125], ["In", "4a", 0, 0, 0], ["Sb", "4b", 0, 0, 0.5]], "relaxed_in": "r²SCAN", "starting_structure": "a calculated one from the Open Quantum Materials Database"}, "values": {"gap_slope_with_pressure_meV_per_GPa": 3.9, "gap_slope_with_log_volume_eV": -0.53, "least_direct_gap_slope_with_log_volume_eV": -0.53, "hydrostatic_bulk_modulus_GPa": 134}, "ground_state": {"method": "r²SCAN", "program": "dft", "energy_above_hull_meV_per_atom": 0, "band_gap_eV": 0.53, "band_gap_with_spin_orbit_eV": 0.53, "magnetic_order": "none"}, "notes_on_the_results": {"notes": ["With 2% less and more volume (steps of 0.02 in ln V), and the shape and atoms relaxed, the pressure changes by +2.81 and −2.57 GPa, which is a bulk modulus of 134 GPa. Each 1% of volume changes a by 0.33% and c by 0.34%.", "The r²SCAN gap changes by +10 meV when squeezed and by −11 meV when stretched, so dE/d ln V is −0.53 eV and dE/dP is 3.9 meV per GPa.", "The gap stays direct, so the least direct gap has nearly the same slope.", "A slope of under 1 eV in the volume is within the method's error, so even its sign is unsure.", "The remaining notes are on the crystal's structure and ground state.", "An estimate puts this formula's other structure higher. It rests on a stored DFT result in the DFT code's r²SCAN."]}, "run_times": {"this_property": ["r²SCAN relaxation in a fixed cell, 5 runs (12 atoms, 200 k-points): from 12 s (1 step) to 19 s (3 steps) on 16 vCPUs (AMD EPYC), summing to 76 s.", "r²SCAN single point with band energies, 3 runs (12 atoms, 147 k-points, bands at 37 k-points): 41 to 42 s each on 4 vCPUs (AMD EPYC), summing to 2.1 min.", "Together these used 29 vCPU-minutes."]}}